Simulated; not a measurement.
{"formula": "AgMnVO4", "space_group": "Pnma", "property": "refractive index and optical absorption", "method": {"name": "r²SCAN+U by independent particles, moved to HSE06's gap, without excitons, local fields, phonons or spin–orbit coupling", "program": "dft", "known_error": "We have no test on magnets, and in our tests on 54 other crystals with direct gaps over 1.2 eV, it missed the refractive index measured below the gap by 3% on average."}, "notes": ["In a magnet one shift for all transitions is crude, and those within an ion's own shell, which colour many such crystals, are missing.", "The onsets share the error of HSE06's gap. In our tests on 44 magnetic insulators of 3d metals, HSE06 missed the measured gap, mostly an edge of absorption, by 0.7 eV on average, and was usually too wide.", "The remaining notes are on the crystal's structure and ground state.", "In our tests on oxides, the gap in r²SCAN with a U missed measured ones by 0.5 eV on average, and was about as often too wide as too narrow.", "r²SCAN+U can choose the wrong magnetic order, or give one to a crystal that really has none."], "structure": {"cell": {"a": 9.572, "b": 6.827, "c": 5.363}, "sites": [["Ag", "4c", 0.15, 0.25, 0.4983], ["Mn", "4a", 0, 0, 0], ["V", "4c", 0.3219, 0.25, 0.0198], ["O", "4c", 0.1383, 0.25, 0.0575], ["O", "4c", 0.3814, 0.25, 0.713], ["O", "8d", 0.1153, 0.552, 0.6757]], "relaxed_in": "r²SCAN+U (U = 1.7 eV on Mn and 1 eV on V)", "starting_structure": "a calculated one from the Materials Project"}, "values": {"refractive_index_at_long_wavelengths": 2.24, "electronic_permittivity": 5.03, "refractive_index_at_589_nm": 2.36, "refractive_index_at_589_nm_by_polarisation": {"along a": 2.31, "along b": 2.4, "along c": 2.37}, "birefringence_at_long_wavelengths": 0.068, "birefringence_at_589_nm": 0.087, "abbe_number": 13, "onset_of_direct_absorption_at_1_per_μm_eV": 3.34, "onset_above_band_gap_eV": 0.18, "onset_of_direct_absorption_at_10_per_μm_eV": 3.41, "direct_absorption_at_589_nm_per_μm": 0, "efficiency_of_an_ideal_solar_cell_0.5_μm_thick_by_direct_absorption_percent": 2.0}, "ground_state": {"method": "r²SCAN+U", "program": "dft", "energy_above_hull_meV_per_atom": 11, "magnetic_order": "antiferromagnetic"}, "notes_on_the_results": {"notes": ["Every transition is moved up by 0.94 eV, which makes the least direct gap 3.31 eV, as in HSE06. The band gap in HSE06 is 3.16 eV, and without phonons nothing is absorbed between the two.", "The transition across r²SCAN+U's least direct gap is forbidden or nearly so: its Kane energy 2|p|²/m is under 0.01 eV. The first transition at that point whose mean Kane energy is 1 eV or more lies 1.58 eV higher. But absorption is strong just above that gap, so the transition across the least direct gap doesn't describe the edge.", "The polarisations' onsets lie close together: their spread, from where one reaches 1 per μm to where all do, is 0.01 eV.", "Up to 10 eV, the mean ε₂, smoothed, has 5 peaks, of which the lowest in energy and the most prominent are 3.9 at 3.6 eV, 4.6 at 4.3 eV, 5.5 at 6.4 eV and 4.9 at 9.3 eV.", "Sunlight (AM1.5G) offers 1.2 mA/cm² above the band gap of 3.16 eV, of which a film 500 nm thick on a mirror, with no reflection at its front, absorbs 0.8 by direct transitions. With only the radiative loss of a perfect absorber with that gap, a film's efficiency would be 2.0%."]}, "run_times": {"this_property": ["HSE06 single point with band energies (56 atoms, 8 k-points, bands at 5 k-points, spin-polarised): 4.2 min on 32 vCPUs (AMD EPYC).", "r²SCAN+U single point with independent-particle optics, 2 runs (56 atoms, 60 k-points, spin-polarised): 4.2 min (1 k-point for the optics, 157 empty bands) and 1.9 h (235 empty bands) on 16 vCPUs (AMD EPYC).", "Together these used 33 vCPU-hours."]}}